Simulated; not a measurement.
{"formula": "BaSb", "space_group": "P-62m", "property": "Seebeck coefficient against doping and temperature", "of": {"carriers": "holes"}, "method": {"name": "Boltzmann equation at a constant relaxation time, on HSE06's bands with spin–orbit coupling, as our own script fitted them to its levels and r²SCAN's", "program": "The DFT code and BoltzTraP2 26.3.1", "known_error": "In our tests on 16 doped crystals with gaps under 1 eV in r²SCAN, it missed 66 measured coefficients by 20 μV/K in the median, and nine in ten by under 70. Our checks add no k-points between the lines that a note describes, so a value can occasionally be off by several times what they show, above all where many bands cross near an edge, as in a supercell."}, "notes": ["The undoped values hang on the gap, and the coefficient above all on the assumption that electrons and holes have the same relaxation time. At 300 K they hold only for a perfect crystal, since a real one's defects can outnumber so few carriers.", "Each mass is that of one parabolic band with as many holes and the same conductivity or Seebeck coefficient. Those are of the holes alone, and count the undoped crystal's own among them.", "The values without an axis are for grains of all orientations side by side.", "While one sign of carrier conducts, the coefficient depends on how the relaxation time changes with energy, and not on its length. The second set of values has scattering in proportion to the density of states, which in doped crystals missed measurements by more, nearly always falling short, and sometimes had the wrong sign.", "The highest power factor is sought among the dopings of 10¹⁷ to 10²¹ per cm³ that give the coefficient the carriers' own sign, and leave the Fermi level within 0.5 eV of the gap.", "Doping only moves the Fermi level in the static crystal's bands, which is crude at 10²¹ per cm³. Phonon drag and polarons are left out, and whether the crystal can be so doped or so heated isn't calculated.", "The remaining notes are on the crystal's structure and ground state.", "With spin–orbit coupling a gap in r²SCAN+rVV10 is usually too narrow, so it needn't be nearer the real one than the gap without."], "caution": "Some of these results are doubtful; see the notes after them.", "values": {"net_doping_per_cm3": [1e+18, 1e+19, 1e+20, 1e+21], "seebeck_coefficient_microvolt_per_K": {"300 K": [420, 229, 80, 20], "600 K": [321, 319, 145, 45], "900 K": [-232, 180, 196, 72]}, "seebeck_coefficient_with_scattering_by_density_of_states_microvolt_per_K": {"300 K": [367, 178, 38, -27], "600 K": [280, 256, 83, -34], "900 K": [-165, 153, 122, -22]}, "seebeck_coefficient_by_axis_microvolt_per_K": {"a": {"300 K": [419, 227, 78, 8], "600 K": [480, 317, 140, 26], "900 K": [288, 346, 188, 50]}, "c": {"300 K": [422, 230, 82, 29], "600 K": [201, 321, 150, 59], "900 K": [-345, 72, 203, 87]}}, "conductivity_over_relaxation_time_1e18_per_ohm_m_s": {"300 K": [0.048, 0.47, 4.0, 19], "600 K": [0.051, 0.4, 3.6, 17], "900 K": [0.38, 0.43, 2.9, 15]}, "conductivity_over_relaxation_time_by_axis_1e18_per_ohm_m_s": {"a": {"300 K": [0.036, 0.36, 3.0, 12], "600 K": [0.033, 0.3, 2.6, 11], "900 K": [0.1, 0.26, 2.1, 9.3]}, "c": {"300 K": [0.072, 0.7, 6.1, 32], "600 K": [0.087, 0.62, 5.5, 30], "900 K": [0.93, 0.78, 4.6, 27]}}, "undoped_seebeck_coefficient_microvolt_per_K": {"300 K": -501, "600 K": -325, "900 K": -284}, "undoped_seebeck_coefficient_with_scattering_by_density_of_states_microvolt_per_K": {"300 K": -516, "600 K": -275, "900 K": -208}, "undoped_seebeck_coefficient_by_axis_microvolt_per_K": {"a": {"300 K": 368, "600 K": 282, "900 K": 250}, "c": {"300 K": -715, "600 K": -454, "900 K": -378}}, "undoped_conductivity_over_relaxation_time_1e18_per_ohm_m_s": {"300 K": 0.00011, "600 K": 0.042, "900 K": 0.41}, "undoped_conductivity_over_relaxation_time_by_axis_1e18_per_ohm_m_s": {"a": {"300 K": 3.2e-05, "600 K": 0.011, "900 K": 0.092}, "c": {"300 K": 0.00026, "600 K": 0.1, "900 K": 1.0}}, "undoped_carriers_of_each_sign_per_cm3": {"300 K": 590000000000000.0, "600 K": 2.6e+17, "900 K": 3e+18}, "fermi_level_below_the_valence_band_top_eV": {"300 K": [-0.06, 0.01, 0.12, 0.39], "600 K": [-0.18, -0.06, 0.09, 0.36], "900 K": [-0.24, -0.15, 0.04, 0.33]}, "conductivity_mass_in_electron_masses": {"300 K": [0.59, 0.6, 0.7, 1.5], "600 K": [0.69, 0.7, 0.79, 1.6], "900 K": [0.86, 0.87, 0.97, 1.9]}, "seebeck_mass_in_electron_masses": {"300 K": [0.57, 0.57, 0.6, 0.66], "600 K": [0.6, 0.6, 0.63, 0.76], "900 K": [0.65, 0.66, 0.68, 0.82]}, "highest_power_factor_over_relaxation_time_1e10_W_per_m_K2_s": {"300 K": 3.0, "600 K": 7.6, "900 K": 12}, "doping_at_that_power_factor_per_cm3": {"300 K": 4e+19, "600 K": 1e+20, "900 K": 2e+20}, "seebeck_coefficient_at_that_power_factor_microvolt_per_K": {"300 K": 137, "600 K": 148, "900 K": 153}, "gap_of_these_bands_eV": 0.5}, "structure": {"cell": {"a": 9.282, "c": 6.895}, "sites": [["Ba", "3f", 0.3137, 0, 0], ["Ba", "3g", 0.6482, 0, 0.5], ["Sb", "2e", 0, 0, 0.2925], ["Sb", "4h", "1/3", "2/3", 0.2125]], "relaxed_in": "r²SCAN+rVV10", "starting_structure": "a calculated one from the Open Quantum Materials Database"}, "ground_state": {"method": "r²SCAN+rVV10", "program": "dft", "energy_above_hull_meV_per_atom": 2, "magnetic_order": "none"}, "notes_on_the_results": {"notes": ["The bands are r²SCAN's, corrected by a fit to HSE06's own levels at 34 k-points. Near the edges the fit misses a point that is left out of it by about 4 meV, on average.", "The bands have a gap of 0.50 eV, against a gap of 0.29 eV in r²SCAN with spin–orbit coupling.", "Within 0.3 eV of their top, the valence bands have maxima at Γ (one valley).", "The sums count the calculated bands' states within 1.2 eV of the band edges, with BoltzTraP2's limit on the Fermi function's argument (fd._FD_XMAX) set to 60. For the second set, our script finds the mean squared velocity at each energy in bins of 0.005 meV, on up to eight randomly shifted k-meshes.", "BoltzTraP2 interpolated the bands from 326 k-points that symmetry leaves distinct, and misses further points near the edges by about 1 meV. The crystal's lattice planes lie up to 8.0 Å apart, so each k-point near a band edge was put on a line of 16 across the zone, at right angles to those planes. As a check, the sums were repeated with lines of half as many, with other random shifts. That changes the given tables of Seebeck coefficients and conductivities by 5% or less, with a coefficient's size taken as at least 86 μV/K and at most 500.", "The undoped crystal's own electrons and holes change the coefficient by 10 μV/K or more up to 10¹⁸ per cm³ at 600 K and up to 10¹⁹ at 900 K, and the second set's often at heavier doping and lower temperature too. Those values, of which some even have their sign reversed, hang on the gap, and on giving electrons and holes the same relaxation time.", "The remaining notes are on the crystal's structure and ground state.", "In r²SCAN+rVV10, a gap as narrow as this crystal's is often half the real one, or less."]}, "run_times": {"this_property": ["r²SCAN single point, 2 runs (12 atoms): 19 s (36 k-points) and 37 s (96 k-points) on 4 vCPUs (AMD EPYC).", "r²SCAN single point with band energies (12 atoms, 80 k-points, bands at 35 k-points): 18 s on 16 vCPUs (AMD EPYC).", "r²SCAN single point with band energies (12 atoms, 80 k-points, bands at 6 k-points): 32 s on 4 vCPUs (AMD EPYC).", "r²SCAN+SOC single point with band energies, 8 runs (12 atoms, 80 k-points): from 20 s (bands at 3 k-points) to 1.7 min (bands at 66 k-points) on 16 vCPUs (AMD EPYC), summing to 6.3 min.", "Gaussian-process model of a hybrid's correction to the bands, 3 runs: 2 s each on 4 vCPUs (AMD EPYC), summing to 6 s.", "HSE06+SOC single point with band energies, 3 runs (12 atoms, 12 k-points, light settings): from 4.0 min (bands at 9 k-points) to 5.0 min (bands at 12 k-points) on 32 vCPUs (AMD EPYC), summing to 13 min.", "r²SCAN+SOC single point with band energies, 2 runs (12 atoms, 80 k-points, bands at 89 k-points): 3.1 to 3.2 min each on 16 vCPUs (Intel Xeon).", "BoltzTraP2, band interpolation and Boltzmann transport, 2 runs (12 atoms, 18 bands): 27 s (280 irreducible k-points) and 31 s (326 irreducible k-points) on 4 vCPUs (AMD EPYC).", "BoltzTraP2, band interpolation and search for valleys (12 atoms, 18 bands, 154 irreducible k-points): 8 s on 4 vCPUs (AMD EPYC).", "Together these used 11 vCPU-hours."]}}